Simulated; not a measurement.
{"formula": "Zr3Co6P5", "space_group": "Pmmn", "property": "relaxed structure and formation energy", "method": {"name": "r²SCAN", "program": "dft", "known_error": "On magnetic metals in our tests, it missed measured formation enthalpies by 0.08 eV per atom and volumes by 2% on average. Its competing phases and elements may have used any of our builds. Put on one zero, their energies agreed within 0.13 meV per atom in nine of ten, but about one magnetic run in fifty ended in another state."}, "notes": ["A learned potential took the relaxation's first steps, and DFT finished it. No distortion of lower symmetry was looked for, except any that an order of spins or orbitals brings, so the crystal may be unstable against one.", "The hull is built from a list of measured and predicted phases of these elements, in the same method. Most of those were relaxed by a learned potential and then loosely by DFT, which in a few left the potential's cell as it was.", "In our tests the cohesive energies of 22 transition metals missed by 0.4 eV per atom on average, and a compound carries its elements' errors in proportion.", "The states at the Fermi level are averaged over about 0.1 eV.", "A label such as Zr1 counts that element's sites, in the structure's order.", "The formation energy is relative to ω-Zr (lower in r²SCAN than its usual form), ferromagnetic fcc Co (lower in r²SCAN than its usual form) and black P (measured enthalpies usually start from red P or else from white P, which lies higher).", "Our list of phases has no other structure of this formula, so none was compared.", "r²SCAN puts the magnetic metals Cr, Fe and Co too low in energy beside many of their compounds, so one that has been made can seem unstable, most of all where that element is among its competing phases. In our tests, the formation energies of CoSb, Co₂P, Zr₂Co, HfCo₂, FeGe, FeSi and Cr₃Si lay about 0.1 to 0.2 eV per atom above measured ones, but those of Pt's alloys with Cr or Fe (CrPt₃, FePt, FePt₃ and Fe₃Pt) lay about as far below.", "r²SCAN can give a metal moments that are too large, or that the real one lacks, and can choose the wrong order."], "structure": {"origin_choice": 2, "cell": {"a": 3.615, "b": 11.227, "c": 8.898}, "sites": [["Zr", "2a", 0.25, 0.25, 0.2421], ["Zr", "4e", 0.25, 0.594, 0.2563], ["Co", "2b", 0.25, 0.75, 0.0173], ["Co", "2b", 0.25, 0.75, 0.5206], ["Co", "4e", 0.25, 0.0814, 0.4905], ["Co", "4e", 0.25, 0.5553, 0.9046], ["P", "2a", 0.25, 0.25, 0.6232], ["P", "4e", 0.25, 0.1314, 0.973], ["P", "4e", 0.25, 0.5772, 0.6529]], "relaxed_in": "r²SCAN", "before_relaxation": {"source": "a calculated one from the Alexandria database", "space_group": "Pmmn", "origin_choice": 2, "cell": {"a": 3.612, "b": 11.254, "c": 9.001}, "sites": [["Zr", "2a", 0.25, 0.25, 0.2378], ["Zr", "4e", 0.25, 0.5939, 0.256], ["Co", "2b", 0.25, 0.75, 0.0199], ["Co", "2b", 0.25, 0.75, 0.5186], ["Co", "4e", 0.25, 0.0819, 0.491], ["Co", "4e", 0.25, 0.5569, 0.901], ["P", "2a", 0.25, 0.25, 0.6289], ["P", "4e", 0.25, 0.1307, 0.9711], ["P", "4e", 0.25, 0.578, 0.6544]]}}, "values": {"formation_energy_eV_per_atom": -0.945, "energy_above_hull_meV_per_atom": 41, "cohesive_energy_eV_per_atom": 5.4, "band_gap_eV": 0.0, "states_at_fermi_level_per_eV_per_atom": 0.47, "unenhanced_sommerfeld_coefficient_mJ_per_K2_per_mol_of_atoms": 1.11, "density_g_per_cm3": 7.19, "volume_Å3_per_atom": 12.9, "magnetic_order": "ferrimagnetic", "kind_of_order_is_decided_in_this_method": true, "net_moment_μB_per_formula_unit": 0.65, "dimensions_of_bonding": 3, "is_polar": false, "nearest_neighbours_Å": {"Co–P": 2.18, "Zr–P": 2.74}, "neighbours": {"Zr1": "6 P (2 at 2.74 and 4 at 2.81 Å), 10 Co at 2.78 to 3.12 Å and 2 Zr at 3.61 Å [distorted ZrP₆ trigonal prism; 1 more P at 3.39 Å]", "Zr2": "6 P (2 at 2.74 and 4 at 2.76 Å), 8 Co at 2.75 to 3.16 Å and 3 Zr (1 at 3.50 and 2 at 3.61 Å) [ZrP₆ trigonal prism; 2 more P at 3.53 to 3.57 Å]", "Co1": "4 P at 2.25 Å, 2 Co at 2.40 Å and 4 Zr (2 at 2.75 and 2 at 2.93 Å)", "Co2 and Co3": "4 P at 2.21 to 2.29 Å, 4 Co at 2.58 to 2.62 Å and 4 Zr at 2.78 to 2.93 Å [CoP₄ tetrahedron, angles 107 to 118°]", "Co4": "4 P (1 at 2.18, 1 at 2.25 and 2 at 2.28 Å), 3 Co (1 at 2.40 and 2 at 2.77 Å) and 5 Zr (2 at 2.85, 2 at 3.12 and 1 at 3.16 Å) [CoP₄ tetrahedron, angles 103 to 116°]", "P1": "4 Co (2 at 2.21 and 2 at 2.23 Å) and 4 Zr at 2.74 Å", "P2": "5 Co (1 at 2.18, 2 at 2.25 and 2 at 2.28 Å) and 3 Zr (1 at 2.74 and 2 at 2.76 Å)", "P3": "5 Co at 2.21 to 2.29 Å and 4 Zr (2 at 2.76 and 2 at 2.81 Å)"}, "lowest_mixture_of_other_formulas": [{"formula": "Zr5Co19P12", "space_group": "P-62m", "share_of_atoms": 0.571, "formation_energy_eV_per_atom": -0.844, "structure_is_from": "the Materials Project"}, {"formula": "Zr2Co4P3", "space_group": "P-62m", "share_of_atoms": 0.286, "formation_energy_eV_per_atom": -0.986, "structure_is_from": "the Materials Project"}, {"formula": "ZrP", "space_group": "P6_3/mmc", "share_of_atoms": 0.143, "formation_energy_eV_per_atom": -1.557, "structure_is_from": "the Materials Project"}], "energy_above_that_mixture_meV_per_atom": 41}, "notes_on_the_results": {"notes": ["Through its 6 P, Zr1 shares edges with 4 Zr and 10 Co, and corners with 8 Zr (Zr–P–Zr 136 to 144°) and 10 Co. Through its 6 P, Zr2 shares faces with 2 Zr, edges with 2 Zr and 8 Co, and corners with 6 Zr (Zr–P–Zr 134 to 144°) and 12 Co. Through its 4 P, each Co shares edges with 4 to 5 Zr and 3 to 4 Co, and corners with 3 to 8 Zr and 6 to 10 Co (Co–P–Co 105 to 147°)."]}, "run_times": {"relaxation_and_ground_state": ["The learned potential PET-OMat, first guess at the structure, which DFT may not use (28 atoms): 11 s on 4 vCPUs (AMD EPYC).", "r²SCAN single point, with its SCF unconverged (28 atoms, 32 k-points, spin-polarised): 11 min on 4 vCPUs (Intel Xeon).", "r²SCAN single point, with its SCF unconverged, 5 runs (28 atoms, 144 k-points, spin-polarised, light settings): 5.2 to 16 min each on 16 vCPUs, summing to 50 min.", "r²SCAN single point, 2 runs (28 atoms, spin-polarised): 2.7 min (32 k-points) and 21 min (144 k-points, light settings) on 16 vCPUs.", "r²SCAN single point, 6 runs (28 atoms, 144 k-points, spin-polarised, light settings): 5.5 to 8.7 min each on 32 vCPUs (Intel Xeon), summing to 41 min.", "r²SCAN relaxation, 3 runs (spin-polarised): from 89 s (28 atoms, 126 k-points, 6 steps) to 4.1 min (56 atoms, 75 k-points, 8 steps) on 16 vCPUs, summing to 7.2 min.", "r²SCAN single point, 75 runs: from 13 s (28 atoms, 144 k-points, light settings) to 3.9 min (28 atoms, 144 k-points, spin-polarised, light settings) on 16 vCPUs, summing to 2.3 h.", "r²SCAN single point with band energies (28 atoms, 240 k-points, bands at 137 k-points, spin-polarised): 2.1 min on 16 vCPUs (Intel Xeon).", "Together these used 81 vCPU-hours."]}}